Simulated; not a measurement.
{"formula": "YIrAs", "space_group": "P-62m", "property": "Bader charges", "method": {"name": "r²SCAN, with Bader's analysis of the density", "program": "our DFT code", "known_error": "In our tests on over 100 crystals, our DFT code's and VASP's mean charges of an element differed by 0.01 e in the median, and by about 0.3 e at most, in perchlorates, where our DFT code's match a calculation with all the electrons."}, "notes": ["Sites are numbered by element in the order of the structure's list, and are given only where an element's atoms differ by 0.05 e or more.", "A Bader charge is not an oxidation state: in a salt it's usually smaller, and in an alloy it also counts how the atoms share the space.", "Our own script averages the atoms' charges, and gives any maximum of the density on a bond between two like atoms of a non-metal or metalloid to those atoms.", "Electrons between the atoms, as in an electride, count as an atom's unless the density has a maximum there.", "The values leave out spin–orbit coupling."], "caution": "The crystal's structure or ground state is in some doubt; see the notes after the results.", "values": {"mean_charges_e": {"Y": 1.68, "Ir": -0.87, "As": -0.8}, "charges_of_unlike_sites_e": {"As1": -0.34, "As2": -1.04}, "mean_basin_volumes_Å3": {"Y": 14.2, "Ir": 21.3, "As": 19.3}}, "structure": {"cell": {"a": 6.719, "c": 4.201}, "sites": [["Y", "3f", 0.4206, 0, 0], ["Ir", "3g", 0.76, 0, 0.5], ["As", "1a", 0, 0, 0], ["As", "2d", "1/3", "2/3", 0.5]], "relaxed_in": "r²SCAN", "starting_structure": "a calculated one from the Alexandria database"}, "ground_state": {"method": "r²SCAN", "program": "our DFT code", "energy_above_hull_meV_per_atom": 120, "magnetic_order": "none"}, "notes_on_the_results": {"notes": ["The remaining notes are on the crystal's structure and ground state.", "Another structure of this formula, one built by analogy with a form of LaIrAs, in space group I4_1md, lies 23 meV per atom below the crystal."]}, "run_times": {"this_property": ["Our DFT code, r²SCAN single point with Bader charges (9 atoms, 768 k-points): 30 s on 4 vCPUs (AMD EPYC)."]}}